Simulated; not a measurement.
{"formula": "CoMnGaO4", "space_group": "P4_122", "property": "Bader charges", "method": {"name": "r²SCAN+U (U = 2.3 eV on Co and 1.7 eV on Mn), with Bader's analysis of the density", "program": "our DFT code", "known_error": "In our tests on over 100 crystals, our DFT code's and VASP's mean charges of an element differed by 0.01 e in the median, and by about 0.3 e at most, in perchlorates, where our DFT code's match a calculation with all the electrons."}, "notes": ["A Bader charge is not an oxidation state: in a salt it's usually smaller, and in an alloy it also counts how the atoms share the space.", "Our own script averages the atoms' charges, and gives any maximum of the density on a bond between two like atoms of a non-metal or metalloid to those atoms.", "The remaining notes are on the crystal's structure and ground state.", "In our tests on oxides, the gap in r²SCAN with a U missed measured ones by 0.5 eV on average, and was about as often too wide as too narrow.", "r²SCAN+U can choose the wrong magnetic order, or give one to a crystal that really has none."], "structure": {"cell": {"a": 5.81, "c": 8.808}, "sites": [["Co", "4c", 0.2483, 0.2483, 0.375], ["Mn", "4a", 0, 0.2523, 0], ["Ga", "4b", 0.5, 0.2508, 0], ["O", "8d", 0.0298, 0.2484, 0.752], ["O", "8d", 0.2502, 0.4804, 0.9841]], "relaxed_in": "r²SCAN+U (U = 2.3 eV on Co and 1.7 eV on Mn)", "starting_structure": "a calculated one from the Open Quantum Materials Database"}, "values": {"mean_charges_e": {"Co": 1.38, "Mn": 1.82, "Ga": 1.98, "O": -1.3}, "mean_basin_volumes_Å3": {"Co": 11.3, "Mn": 7.8, "Ga": 7.0, "O": 12.1}}, "ground_state": {"method": "r²SCAN+U", "program": "our DFT code", "energy_above_hull_meV_per_atom": 19, "magnetic_order": "ferrimagnetic"}, "run_times": {"this_property": ["Our DFT code, r²SCAN+U single point with Bader charges (28 atoms, 150 k-points, spin-polarised): 81 s on 16 vCPUs (AMD EPYC)."]}}